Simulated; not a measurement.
{"formula": "Ba5(AsO4)3Cl", "space_group": "P6_3/m", "property": "lattice thermal conductivity", "of": {"temperature_K": 600}, "method": {"name": "the phonons' Boltzmann equation with three-phonon, four-phonon and isotope scattering, and wave-like tunnelling between branches, on forces from r²SCAN", "program": "The DFT code, phono3py 4.13 and FourPhonon 1.3, with our own scripts for the force constants", "known_error": "In our tests near 300 K, some in PBEsol, crystals that were too anharmonic for this method or had imaginary modes came out at 0.3 to 4 times the measured value."}, "notes": ["An element's sites are numbered in the order in which the structure lists them.", "Wavevectors q are in the reciprocal axes of the conventional cell.", "The remaining notes are on the crystal's structure and ground state.", "The gap in r²SCAN is typically 20 to 30% too narrow, by our tests."], "caution": "Some of these results are doubtful; see the notes after them.", "structure": {"cell": {"a": 10.588, "c": 7.754}, "sites": [["Ba", "4f", "1/3", "2/3", 0.0017], ["Ba", "6h", 0.0113, 0.2567, 0.25], ["As", "6h", 0.407, 0.3716, 0.25], ["O", "6h", 0.148, 0.6666, 0.25], ["O", "6h", 0.53, 0.1222, 0.25], ["O", "12i", 0.0937, 0.3564, 0.5739], ["Cl", "2b", 0, 0, 0]], "relaxed_in": "r²SCAN", "starting_structure": "a measured one from the Crystallography Open Database"}, "values": {"conductivity_W_per_m_K": null}, "ground_state": {"method": "r²SCAN", "program": "dft", "energy_above_hull_meV_per_atom": 0, "magnetic_order": "none"}, "notes_on_the_results": {"notes": ["The conductivity isn't settled, since at 600 K the calculated widths of its phonons are on average 14.2% of their frequencies, and we trust this perturbation theory only up to 8%. Without four-phonon scattering, whose calculated rates are unsure once they are so high, the mean width would be 7.8%. The fitted force constants give no imaginary phonon.", "The solution itself came to 0.72 W/(m K), as a mean over directions. That and the figures below may be far off, and count as no values. In our tests, crystals that were too anharmonic mostly came out at 0.4 to 0.9 times their measured conductivities, but CuI at 4 times. The force constants were fitted to the forces in 34 randomly displaced supercells, with Born charges found by perturbation theory with r²SCAN.", "By direction, the solution came to 0.70 W/(m K) in the plane of a and b, and 0.78 along c.", "The heat capacity is 2.15 MJ/(m³ K). In displacements as large as classical thermal motion's, the cubic forces are 24% of the harmonic ones. The strongest bonds set that figure, which says little of a loosely held atom. Over all the modes, most of which carry little heat, the phonons' widths are on average 14.2% of their frequencies, and would be 7.8% without four-phonon scattering. Four-phonon collisions make 21% of the scattering of those that carry the heat.", "Half of the heat is carried by phonons below 31 cm⁻¹, and nine tenths below 99, in a spectrum that reaches 852 and whose widest gap runs from 440 to 786. Half is carried by free paths of over 8.7 nm, in modes that hold 0.33% of the heat capacity. Half is carried by phonons that are faster than 2.3 km/s, and half by those that live longer than 3.9 ps. These medians follow whichever modes still carry the heat, so more scattering can raise them.", "By frequency, in steps of 50 cm⁻¹ from zero, the shares of the heat are 75, 15, 3, 2, 0, 0 and 1%, with 5% above 350. By branch, counted from the lowest at each wavevector, the first 6 carry 28, 29, 26, 1, 1 and 0%, and the other 120 together 15%.", "These are the 8 modes with the largest shares of the heat on this mesh of 125 wavevectors, each with its number of equivalent wavevectors, its frequency, speed and lifetime, and their joint share: branch 1 at q = (1/5, 0, 0), ×6, 17 cm⁻¹, 2.3 km/s, 15 ps, 10.5%; branch 3 at q = (1/5, 0, 0), ×6, 30 cm⁻¹, 4.0 km/s, 4.2 ps, 9.3%; branch 2 at q = (1/5, 0, 0), ×6, 18 cm⁻¹, 2.4 km/s, 11 ps, 8.8%; branch 3 at q = (1/5, 0, 1/5), ×12, 50 cm⁻¹, 4.0 km/s, 1.6 ps, 7.2%; branch 3 at q = (0, 0, 1/5), ×2, 42 cm⁻¹, 4.7 km/s, 5.2 ps, 7.2%; branch 2 at q = (1/5, 0, 1/5), ×12, 27 cm⁻¹, 2.2 km/s, 4.2 ps, 5.9%; branch 1 at q = (1/5, 0, 1/5), ×12, 26 cm⁻¹, 2.2 km/s, 3.7 ps, 5.1%; branch 2 at q = (1/5, 1/5, 1/5), ×12, 36 cm⁻¹, 2.1 km/s, 2.9 ps, 2.9%. The modes nearest Γ also stand for the longer waves that the mesh misses, so their shares, and those of the lowest frequencies, depend on the mesh. The four-phonon rates are sampled at random, so the lifetime and share of a mode that is scattered mostly that way can be far off.", "It would be 18% higher without four-phonon scattering, the same with one isotope of each element, and the same by relaxation times. Tunnelling between modes gives 57% of it, or 0.41 W/(m K), which is left out of the shares of the heat above. Our own correction for the longest sound waves, which phono3py's mesh samples poorly, gives 10% of the conductivity. In grains of 100 nm, whose walls scatter every phonon, it is 0.68 W/(m K), or 94% as much. That includes 0.41 W/(m K) of tunnelling, which was calculated again with the walls' scattering added to the modes' widths. Of the heat in those grains, tunnelling aside, half is carried below 35 cm⁻¹ and nine tenths below 116, and the lowest three branches carry 80%. With tunnelling, the conductivity within such a grain is 0.65 W/(m K) along a, 0.65 along b and 0.74 along c. Tunnelling isn't calculated again for the mean values without four-phonon scattering and with one isotope of each element, but is held at 0.41 W/(m K).", "By the fitted force constants, the lowest optical mode at Γ is 57 cm⁻¹, with 62% of its kinetic energy on Ba (34% on Ba1 and 28% on Ba2), 27% on O (19% on O3) and 11% on As; and the lowest mode of the waves that double the cell, at M, is 38 cm⁻¹, moving the atoms mostly perpendicular to c, with 64% of its kinetic energy on Ba (37% on Ba1 and 27% on Ba2), 19% on As and 17% on O. Under 40 cm⁻¹ the fit can be off by tens of cm⁻¹, and can hide a weak instability. A mode can be low because its atoms are heavy, so these shares needn't show which atom is held most loosely.", "At 600 K its phonons are strongly damped. Heat then also shifts their frequencies, which is left out, and can change the value by a third or more.", "A separate calculation of its harmonic spectrum, by frozen waves, found no imaginary mode at its own wavevectors."]}, "run_times": {"this_property": ["Drawing of randomly displaced supercells: 4 s on 4 vCPUs (Intel Xeon).", "r²SCAN single point, 38 runs: from 13 s (126 atoms, 2 k-points) to 95 s (210 atoms, 2 k-points) on 16 vCPUs (Intel Xeon), summing to 25 min.", "r²SCAN DFPT permittivity and Born charges with their ground state (42 atoms, 3×3×3 k-mesh, further k-points of its own for the field's response): 44 s on 16 vCPUs (Intel Xeon).", "phono3py and FourPhonon, phonon Boltzmann transport with three-phonon scattering and randomly sampled four-phonon processes, after a fit of force constants to given forces (42 atoms, 125 three-phonon q-points): 5.8 min on 16 vCPUs (AMD EPYC).", "Together these used 8.4 vCPU-hours."]}}